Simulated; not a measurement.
{"formula": "HfZrCo2", "space_group": "Cmcm", "property": "electric field gradients and quadrupole couplings", "method": {"name": "r²SCAN", "program": "dft", "known_error": "In our tests on 74 crystals, none a known magnet or with a U, 83 quadrupole couplings lay typically 10% from the measured ones, but small ones can be far off, and in four salts with nearly degenerate d orbitals Fe's Mössbauer splittings were mostly 1.6 to 3 times too large."}, "notes": ["The gradients are for atoms at rest. Vzz is the tensor's principal value of largest size. A coupling is the size of eQVzz/h, for the isotope's tabulated quadrupole moment Q (Stone, IAEA, INDC(NDS)-0833, 2021).", "Spin–orbit coupling is left out, which can move the gradients at and beside Hf. In our tests it moved some heavy elements' by next to nothing, and Bi's in Bi₂Se₃ by over half.", "The gradients are those of the magnetic state, whose order, uneven filling of the orbitals or slight distortion can give a site a gradient or an asymmetry that the structure's symmetry forbids. Where it makes a site's atoms differ, the largest is given. An NQR line leaves out the hyperfine field of that order, which would split it.", "The remaining notes are on the crystal's structure and ground state.", "r²SCAN puts the magnetic metals Cr, Fe and Co too low in energy beside many of their compounds, so one that has been made can seem unstable, most of all where that element is among its competing phases.", "r²SCAN can give a metal moments that are too large, or that the real one lacks, and can choose the wrong order."], "caution": "Some of these results are doubtful; see the notes after them.", "values": {"sites": {"Hf": {"Vzz_1e21_V_per_m2": -0.55, "asymmetry": 0.29, "isotope": "177Hf", "quadrupole_coupling_size_MHz": 45.0, "highest_NQR_line_MHz": 9.56}, "Zr": {"Vzz_1e21_V_per_m2": 0.24, "asymmetry": 0.71, "isotope": "91Zr", "quadrupole_coupling_size_MHz": 1.01, "highest_NQR_line_MHz": 0.281}, "Co": {"Vzz_1e21_V_per_m2": 0.2, "asymmetry": 0.64, "Vzz_axis": "at 15° to its shortest bond (to Zr)", "isotope": "59Co", "quadrupole_coupling_size_MHz": 2.0, "highest_NQR_line_MHz": 0.41}}}, "structure": {"cell": {"a": 6.386, "b": 9.018, "c": 4.507}, "sites": [["Hf", "4c", 0, 0.1235, 0.25], ["Zr", "4c", 0, 0.6265, 0.25], ["Co", "8g", 0.2477, 0.8751, 0.25]], "relaxed_in": "r²SCAN", "starting_structure": "a calculated one from the Alexandria database"}, "ground_state": {"method": "r²SCAN", "program": "dft", "energy_above_hull_meV_per_atom": 2, "magnetic_order": "ferromagnetic"}, "notes_on_the_results": {"notes": ["By Löwdin's projections, Co's d orbitals hold 7.76 electrons, and dxy + dx²−y² − (dxz + dyz)/2 − dz² is 0.00, with z along the axis of Vzz. These counts move charge from anions to cations, so they compare only between sites with like neighbours, and to about 0.03 electron. A positive imbalance makes Vzz more positive, but uneven p orbitals, which aren't counted, often outweigh it.", "At Hf and Zr, a coarser mesh of k-points may change the gradient by up to a quarter, or by 0.04 × 10²¹ V/m² where it is small."]}, "run_times": {"this_property": ["r²SCAN single point with electric field gradients, 2 runs (8 atoms, spin-polarised): 47 s (1,400 k-points) and 1.9 min (3,042 k-points) on 16 vCPUs (Intel Xeon).", "r²SCAN single point (8 atoms, 672 k-points, spin-polarised): 45 s on 16 vCPUs (Intel Xeon).", "Together these used 55 vCPU-minutes."]}}